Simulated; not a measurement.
{"solid": "PdAl", "about": "A crystal that was calculated as a possible film or rival in conductors' atomic layer deposition. It may be unstable, or no solid at these temperatures. It was relaxed from 3 structures of databases, of which the lowest goes on, with no shaking. No other forms were searched, so this needn't be the lowest or the usual one.", "method": "Plane-wave PAW DFT, with no Hubbard U or spin–orbit coupling. rev-vdW-DF2 made the structures, and the other functionals are single points on those. Each energy had a search for lower electronic states, and is extrapolated to no smearing. optB88-vdW is close kin to rev-vdW-DF2, so their agreement shows little, and RPBE has no dispersion, which leaves layered and molecular crystals strained or unbound. Every functional's thermal terms come from rev-vdW-DF2's harmonic phonons (by phonopy), at a fixed volume, with no electronic, magnetic or configurational entropy. Melting, sublimation and other changes of phase are ignored.", "lab_check": "Against 26 measured enthalpies of formation of silicides and aluminides, the mean absolute error was 0.032 eV an atom (5.9% of the mean size) in rev-vdW-DF2, 0.046 (8.6%) in r²SCAN+rVV10, 0.049 (9.1%) in optB88-vdW and 0.026 (4.8%) in RPBE. In rev-vdW-DF2, 226 differences between them of over 0.1 eV an atom (0.29 on average) were 15% off, and 100% had the right sign. So rev-vdW-DF2 met our pass mark (0.07 eV an atom and 15%, with differences under 50% off and 85% right in sign). Other solids weren't checked.", "formation_in_eV_an_atom": {"from": "solid Pd and solid Al", "static_energy": {"rev-vdW-DF2": -0.907, "r²SCAN+rVV10": -0.921, "optB88-vdW": -0.901, "RPBE": -0.885}, "agreement_on_that": "The methods agree on the sign, and range over 0.04 eV an atom, or 4% of their mean.", "enthalpy_at_298_K": {"rev-vdW-DF2": -0.905, "r²SCAN+rVV10": -0.919, "optB88-vdW": -0.899, "RPBE": -0.883}, "free_energy_at_200_°C": {"rev-vdW-DF2": -0.891, "r²SCAN+rVV10": -0.906, "optB88-vdW": -0.886, "RPBE": -0.869}, "free_energy_at_300_°C": {"rev-vdW-DF2": -0.888, "r²SCAN+rVV10": -0.903, "optB88-vdW": -0.883, "RPBE": -0.866}, "free_energy_at_400_°C": {"rev-vdW-DF2": -0.885, "r²SCAN+rVV10": -0.9, "optB88-vdW": -0.88, "RPBE": -0.863}}, "in_rev-vdW-DF2": {"space_group": "P2_13 (198)", "volume_in_Å³_an_atom": 14.57, "shortest_distances_in_Å": {"Al–Al": 3.022, "Al–Pd": 2.568, "Pd–Pd": 3.008}, "structure": {"cell": {"a_Å": 4.885, "b_Å": 4.885, "c_Å": 4.885, "alpha": 90.0, "beta": 90.0, "gamma": 90.0}, "fractional_positions": "Al 0.8441 0.8441 0.8441; Al 0.6559 0.1559 0.3441; Al 0.3441 0.6559 0.1559; Al 0.1559 0.3441 0.6559; Pd 0.1476 0.1476 0.1476; Pd 0.3524 0.8524 0.6476; Pd 0.6476 0.3524 0.8524; Pd 0.8524 0.6476 0.3524"}, "other_forms": [{"space_group": "R-3 (148)", "higher_by_eV_an_atom": 0.009}, {"space_group": "Pm-3m (221)", "higher_by_eV_an_atom": 0.043}], "phonons": {"atoms_in_the_supercell": 32, "highest_in_cm⁻¹_with_no_LO–TO_splitting": 351, "zero_point_energy_in_eV_an_atom": 0.037, "entropy_at_298_K_in_J/K_a_mole_of_formula_units": 58.8}}, "doubts": ["All four functionals make solid Pd a weak ferromagnet, which the real metal isn't. The energies of formation count from that state."], "run_times": ["rev-vdW-DF2 relaxation of a crystal, 3 runs (2 to 26 atoms): 8 to 66 s each on 16 vCPUs (Intel Xeon).", "rev-vdW-DF2 single point, with a search for lower electronic states, 3 runs (2 to 26 atoms): 9 to 223 s each on 16 vCPUs (Intel Xeon).", "r²SCAN+rVV10 single point, with a search for lower electronic states (8 atoms): 25 s on 16 vCPUs (AMD EPYC).", "optB88-vdW single point, with a search for lower electronic states (8 atoms): 12 s on 16 vCPUs (AMD EPYC).", "RPBE single point, with a search for lower electronic states (8 atoms): 12 s on 16 vCPUs (AMD EPYC).", "rev-vdW-DF2 forces for phonopy's finite displacements, in the DFT code (32 atoms): 30 s on 16 vCPUs (AMD EPYC)."]}